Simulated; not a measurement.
{"formula": "In5S5Br", "space_group": "Pmn2_1", "property": "Bader charges", "method": {"name": "r²SCAN, with Bader's analysis of the density", "program": "our DFT code", "known_error": "In our tests on over 100 crystals, our DFT code's and VASP's mean charges of an element differed by 0.01 e in the median, and by about 0.3 e at most, in perchlorates, where our DFT code's match a calculation with all the electrons."}, "notes": ["Sites are numbered by element in the order of the structure's list, and are given only where an element's atoms differ by 0.05 e or more.", "A Bader charge is not an oxidation state: in a salt it's usually smaller, and in an alloy it also counts how the atoms share the space.", "Our own script averages the atoms' charges, and gives any maximum of the density on a bond between two like atoms of a non-metal or metalloid to those atoms.", "The remaining notes are on the crystal's structure and ground state.", "The gap in r²SCAN is typically 20 to 30% too narrow, by our tests."], "structure": {"cell": {"a": 3.954, "b": 9.14, "c": 15.134}, "sites": [["In", "2a", 0, 0.0232, 0], ["In", "2a", 0, 0.3165, 0.0474], ["In", "2a", 0, 0.3822, 0.646], ["In", "2a", 0, 0.6324, 0.8492], ["In", "2a", 0, 0.8969, 0.271], ["S", "2a", 0, 0.0638, 0.4078], ["S", "2a", 0, 0.27, 0.807], ["S", "2a", 0, 0.4434, 0.1973], ["S", "2a", 0, 0.5267, 0.4968], ["S", "2a", 0, 0.8037, 0.1067], ["Br", "2a", 0, 0.8998, 0.7054]], "relaxed_in": "r²SCAN", "starting_structure": "a measured one from the Crystallography Open Database"}, "values": {"mean_charges_e": {"In": 1.11, "S": -0.98, "Br": -0.65}, "charges_of_unlike_sites_e": {"In1": 0.97, "In2": 0.97, "In3": 1.44, "In4": 0.74, "In5": 1.45}, "mean_basin_volumes_Å3": {"In": 20.4, "S": 27.9, "Br": 31.8}}, "ground_state": {"method": "r²SCAN", "program": "our DFT code", "energy_above_hull_meV_per_atom": 6, "magnetic_order": "none"}, "run_times": {"this_property": ["Our DFT code, r²SCAN single point with Bader charges (22 atoms, 72 k-points): 77 s on 4 vCPUs (AMD EPYC)."]}}